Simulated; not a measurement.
{"formula": "SBr3Cl", "space_group": "Pmn2_1", "property": "relaxed structure and formation energy", "method": {"name": "r²SCAN+rVV10", "program": "dft", "known_error": "On crystals of molecules or chains in our tests, it missed measured formation enthalpies by 0.07 eV per atom and volumes by 3% on average. Its competing phases and elements may have used any of our builds. Put on one zero, their energies agreed within 0.13 meV per atom in nine of ten, but about one magnetic run in fifty ended in another state."}, "notes": ["The hull is built from a list of measured and predicted phases of these elements, in the same method. Most of those were relaxed by a learned potential and then loosely by DFT, which in a few left the potential's cell as it was.", "A label such as Br1 counts that element's sites, in the structure's order.", "The gap of a halide in r²SCAN+rVV10 is typically 25 to 35% too narrow, by our tests."], "caution": "Some of these results are doubtful; see the notes after them.", "structure": {"cell": {"a": 7.741, "b": 8.243, "c": 4.969}, "sites": [["S", "2a", 0, 0.1843, 0], ["Br", "2a", 0, 0.8066, 0.1499], ["Br", "4b", 0.2317, 0.1928, 0.2952], ["Cl", "2a", 0, 0.4131, 0.8559]], "relaxed_in": "r²SCAN+rVV10", "before_relaxation": {"source": "a calculated one from the Alexandria database", "space_group": "Pmn2_1", "cell": {"a": 8.04, "b": 9.014, "c": 5.873}, "sites": [["S", "2a", 0, 0.1988, 0], ["Br", "2a", 0, 0.8304, 0.0234], ["Br", "4b", 0.2302, 0.1892, 0.2417], ["Cl", "2a", 0, 0.4134, 0.8957]]}}, "values": {"formation_energy_eV_per_atom": -0.104, "energy_above_hull_meV_per_atom": 16, "cohesive_energy_eV_per_atom": 1.87, "band_gap_eV": 2.26, "gap_is_direct": false, "least_direct_gap_eV": 2.51, "density_g_per_cm3": 3.22, "volume_Å3_per_atom": 31.71, "magnetic_order": "none", "dimensions_of_bonding": 1, "is_polar": true, "nearest_neighbours_Å": {"S–Cl": 2.02, "S–Br": 2.32, "Br–Br": 2.72}, "neighbours": {"S": "1 Cl at 2.02 Å and 2 Br at 2.32 Å", "Br1": "2 Br at 2.72 Å (99° apart)", "Br2": "1 S at 2.32 Å and 1 Br at 2.72 Å (S–Br–Br 178°)", "Cl": "1 S at 2.02 Å"}, "lowest_mixture_of_other_formulas": [{"formula": "SBr4", "space_group": "Ama2", "share_of_atoms": 0.75, "formation_energy_eV_per_atom": -0.045, "structure_is_by_analogy": true}, {"formula": "SCl4", "space_group": "C2/c", "share_of_atoms": 0.25, "formation_energy_eV_per_atom": -0.347, "structure_is_by_analogy": true}], "energy_above_that_mixture_meV_per_atom": 16}, "notes_on_the_results": {"notes": ["DFT reaches this structure both by itself and after a learned potential has taken the relaxation's first steps. No distortion of lower symmetry was looked for, except any that an order of spins or orbitals brings, so the crystal may be unstable against one.", "The crystal's relaxation moved far from the starting structure.", "The strongest bonds, judged by their lengths, form chains, and the shortest contact between those is S–Br at 3.20 Å.", "The formation energy is relative to orthorhombic S₈, solid Br₂ and Cl₂ molecules.", "Another structure of this formula, one from Alexandria in space group Ama2, lies 15 meV per atom below the crystal. That structure has a formation energy of −0.119 eV per atom and 30.1 Å³ per atom, and is listed with 10 atoms in its primitive cell. On its own mesh of k-points, that structure's gap is 2.1 eV in r²SCAN+rVV10.", "No moments survive from a start with parallel spins.", "The band gap is indirect, from the zone-boundary point k = (0.5, 0, 0.5) to a point near k = (0.44, 0.42, 0). The least direct gap lies at a point near k = (0.44, 0.5, 0). Here k is in the reciprocal axes of the conventional cell."]}, "run_times": {"relaxation_and_ground_state": ["The learned potential PET-MAD, first guess at the structure, which DFT may not use (10 atoms): 12 s on 4 vCPUs (Intel Xeon).", "r²SCAN+rVV10 single point, 2 runs (10 atoms, 24 k-points, spin-polarised): 28 to 33 s each on 4 vCPUs (Intel Xeon).", "r²SCAN+rVV10 relaxation, 4 runs (10 atoms): from 11 s (24 k-points, 2 steps) to 45 s (16 k-points, 8 steps) on 4 vCPUs (Intel Xeon), summing to 1.7 min.", "r²SCAN+rVV10 relaxation (10 atoms, 128 k-points, 2 steps): 14 s on 16 vCPUs (Intel Xeon).", "r²SCAN+rVV10 single point with band energies (10 atoms, 45 k-points, bands at 64 k-points): 10 s on 16 vCPUs (Intel Xeon).", "r²SCAN+rVV10 single point with band energies, 3 runs (10 atoms, 45 k-points): from 18 s (bands at 28 k-points) to 27 s (bands at 18 k-points) on 4 vCPUs (Intel Xeon), summing to 65 s.", "Together these used 22 vCPU-minutes."]}}